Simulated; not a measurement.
{"formula": "Cs4Au2BiP", "space_group": "Amm2", "property": "relaxed structure and formation energy", "method": {"name": "r²SCAN+rVV10", "program": "our DFT code"}, "notes": ["A learned potential took the relaxation's first steps, and DFT finished it. No distortion of lower symmetry was looked for, except any that an order of spins or orbitals brings, so the crystal may be unstable against one.", "The values with spin–orbit coupling rest on a further run, with no atom moved. All the others leave it out. In our tests on six compounds, our DFT code and VASP differed by 0.01 eV per atom on average in the coupling's effect on the formation energy.", "The hull is built from a list of measured and predicted phases of these elements, in the same method. Most of those were relaxed by a learned potential and then loosely by DFT, which in a few left the potential's cell as it was.", "In our tests the cohesive energies of 22 transition metals missed by 0.4 eV per atom on average, and a compound carries its elements' errors in proportion.", "Without spin–orbit coupling, which lowers free atoms of Tl, Pb, Bi and Po, the cohesive energy is too high.", "A label such as Cs1 counts that element's sites, in the structure's order.", "The formation energy is relative to bcc Cs, fcc Au, rhombohedral Bi and black P (measured enthalpies usually start from red P or else from white P, which lies higher).", "Our list of phases has no other structure of this formula, so none was compared.", "With spin–orbit coupling a gap in r²SCAN+rVV10 is usually too narrow, so it needn't be nearer the real one than the gap without."], "caution": "Some of these results are doubtful; see the notes after them.", "structure": {"cell": {"a": 6.964, "b": 11.316, "c": 7.759}, "sites": [["Cs", "4d", 0, 0.1637, 0], ["Cs", "4e", 0.5, 0.1736, 0.3331], ["Au", "4c", 0.2795, 0, 0.6972], ["Bi", "2a", 0, 0, 0.4457], ["P", "2b", 0.5, 0, 0.9307]], "relaxed_in": "r²SCAN+rVV10", "before_relaxation": {"source": "a calculated one from the Open Quantum Materials Database", "space_group": "Amm2", "cell": {"a": 7.282, "b": 11.522, "c": 7.872}, "sites": [["Cs", "4d", 0, 0.1642, 0], ["Cs", "4e", 0.5, 0.1733, 0.3275], ["Au", "4c", 0.2774, 0, 0.6961], ["Bi", "2a", 0, 0, 0.4494], ["P", "2b", 0.5, 0, 0.9188]]}}, "values": {"formation_energy_eV_per_atom": -0.559, "energy_above_hull_meV_per_atom": 18, "cohesive_energy_eV_per_atom": 2.66, "band_gap_eV": 1.13, "gap_is_direct": false, "least_direct_gap_eV": 1.39, "density_g_per_cm3": 6.33, "volume_Å3_per_atom": 38.21, "magnetic_order": "none", "formation_energy_with_spin_orbit_eV_per_atom": -0.547, "band_gap_with_spin_orbit_eV": 1.01, "least_direct_gap_with_spin_orbit_eV": 1.25, "dimensions_of_bonding": 3, "is_polar": true, "nearest_neighbours_Å": {"Au–P": 2.38, "Au–Bi": 2.76, "Cs–Au": 3.57, "Cs–P": 3.69}, "neighbours": {"Cs1": "2 Au at 3.57 Å, 7 Cs (1 at 3.70, 2 at 4.15 and 4 at 4.34 Å), 2 Bi at 3.83 and 3.92 Å and 2 P at 3.98 Å [1 more Bi at 4.68 Å]", "Cs2": "2 P at 3.69 and 3.77 Å, 4 Au (2 at 3.77 and 2 at 4.14 Å), 7 Cs at 3.93 to 4.34 Å and 2 Bi at 4.09 Å", "Au": "1 P at 2.38 Å, 1 Bi at 2.76 Å, 1 Au at 3.07 Å and 2 Cs at 3.57 Å", "Bi": "2 Au at 2.76 Å (90° apart) and 8 Cs (2 at 3.83, 2 at 3.92 and 4 at 4.09 Å) [2 more Cs at 4.68 Å]", "P": "2 Au at 2.38 Å (81° apart) and 8 Cs (2 at 3.69, 2 at 3.77 and 4 at 3.98 Å)"}, "lowest_mixture_of_other_formulas": [{"formula": "Cs5AuBi2", "space_group": "R-3m", "share_of_atoms": 0.5, "formation_energy_eV_per_atom": -0.556, "structure_is_from": "Alexandria"}, {"formula": "Cs3Au3P2", "space_group": "R-3m", "share_of_atoms": 0.5, "formation_energy_eV_per_atom": -0.598, "structure_is_from": "OQMD"}], "energy_above_that_mixture_meV_per_atom": 18}, "notes_on_the_results": {"notes": ["No moments survive from a start with parallel spins.", "The band gap is indirect, from Γ to the zone-boundary point k = (0, 0.5, 0.5). The least direct gap lies at Γ. Here k is in the reciprocal axes of the conventional cell.", "Spin–orbit coupling narrows the gap in r²SCAN+rVV10 little, if at all. In our tests on such compounds of Pb, Bi or Po, that gap was typically 20 to 30% narrower than HSE06's, which may itself be too wide."], "on_the_method": {"known_error": "On compounds with a large volume per atom in our tests, it missed measured formation enthalpies by 0.06 eV per atom and volumes by 1.7% on average. Its competing phases and elements may have used any of our builds. Put on one zero, their energies agreed within 0.13 meV per atom in nine of ten, but about one magnetic run in fifty ended in another state."}}, "run_times": {"relaxation_and_ground_state": ["The learned potential PET-MAD, first guess at the structure, which DFT may not use (8 atoms): 21 s on 4 vCPUs (AMD EPYC).", "Our DFT code, r²SCAN+rVV10 single point, 2 runs (8 atoms): 8 s (3×3×3 k-mesh) and 21 s (36 k-points, spin-polarised) on 4 vCPUs (Intel Xeon).", "Our DFT code, r²SCAN+rVV10 relaxation (8 atoms, 36 k-points, 7 steps): 32 s on 4 vCPUs (Intel Xeon).", "Our DFT code, r²SCAN+rVV10 relaxation (8 atoms, 144 k-points, 4 steps): 19 s on 16 vCPUs (Intel Xeon).", "Our DFT code, r²SCAN+rVV10 single point with band energies, 2 runs (8 atoms, 36 k-points): 19 s (bands at 20 k-points) and 33 s (bands at 56 k-points) on 4 vCPUs (Intel Xeon).", "Our DFT code, r²SCAN+rVV10+SOC single point with band energies, 2 runs (8 atoms, 3×3×3 k-mesh): 12 s (bands at 10 k-points) and 13 s (with a search for the band edges over many further k-points) on 16 vCPUs (Intel Xeon).", "Together these used 21 vCPU-minutes."]}}